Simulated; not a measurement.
{"material": "amorphous Ca₀.₆La₀.₄O₁.₂ on Si", "family": "amorphous insulators on silicon, germanium and other cubic channels", "design": {"channel": "Si", "host": "Ca", "guest": "La", "share": 0.4, "nitrogen": 0}, "what": "one periodic stack of amorphous Ca₀.₆La₀.₄O₁.₂ and Si(001), with two interfaces", "formula": "Ca30La20O76Si88", "method": "A stack is periodic, with two abrupt interfaces on Si(001), and has no native oxide, interlayer, hydrogen or fixed charge. The insulator has just enough extra anions to take the electrons of the faces' cut bonds. The insulator was melted and quenched between the faces by the learned potential PET-MAD, with every mass set to 25 u, under restraints that keep the channel whole, its back bonds free of anions, the anions apart and the film unpolarised. Then r²SCAN relaxed it for up to about eight steps at one k-point, with the channel's inner planes held, and lined up the two sides by the potentials at their atoms. The insulator's edges are medians over 6 cells of the glass alone, which PET-MAD quenched and r²SCAN relaxed. They are from PBE0 with 1/ε∞ of exact exchange, in one snapshot of PET-MAD's zero-point and 300 K vibrations. The channel's edges are HSE06's at r²SCAN's lattice, with the valence edge raised as spin–orbit coupling raises r²SCAN's. The code is our DFT code, but for the channel's lattice and spin–orbit shift and the glass's ε∞, which are VASP's.", "check_against_measurements": {"summary": "This method failed its check, against internal photoemission from one group on 12 channels and photoemission from seven groups on silicon. Between channels, a change in the insulator's conduction edge over the channel's valence edge was 0.68 eV off (root mean square), where 0.5 was allowed and predicting no change gives 0.70. A change of insulator was 0.69 eV off for electrons, against 0.64, and 0.87 for holes, against 0.92. Without silica, both were about twice as far off as predicting no change. Against internal photoemission, the conduction edges of insulators other than silica lay 0.5 eV too low on silicon, on average, and 0.5 eV too high on germanium. Barriers for holes were 0.7 eV too high on average, and Al₂O₃'s and HfO₂'s on silicon 0.9 to 2.3 eV too high. Nine of the alloy channels weren't compared, SiGe among them. The channel's gap, which the barrier for electrons subtracts, is unchecked, as are the density, the permittivity and the bonds.", "properties": {}}, "caveats": ["The potential feels no long-range field, and it sets where the ions near the interface end up, and so the interface's dipole. Melting eight pairs again in r²SCAN moved their mean barriers by up to 0.7 eV, and the standard errors leave that out.", "A stack has a gap if r²SCAN gives it over 0.3 eV at its one k-point. The others are averaged in, and the mean is unsound if they are the majority.", "By our own rule, a cell is partly crystallised if its cations' strongest Bragg peak is over half a perfect crystal's. Glassy ones have 0.15 to 0.4 of it, and some lie between.", "The hybrid's gaps of these glasses can miss those of real films by about 2 eV either way. Silica's is 9.9 eV against a measured 8.9 (Afanas'ev and Stesmans, 2000)."], "this_stack": {"electron_barrier_ev": 1.432, "hole_barrier_ev": 2.136, "r2scan_gap_at_one_k_point_ev": 1.193}, "mean_of_all_stacks": {"electron_barrier_ev": 1.303, "hole_barrier_ev": 2.262, "percent_with_a_gap": 100.0}, "partly_crystallised": false, "strongest_bragg_peak_of_the_cations": 0.369, "mean_atom_of_the_channel_faces": {"bonds_to_insulator_anions": 2.0, "bonds_to_insulator_cations": 0.0, "bonds_along_the_face": 0.0, "share_with_under_four_bonds": 0.0}, "largest_force_left_ev_angstrom": 0.217, "quench_ps": 14.1, "structure_from_learned_potential": {"lattice_angstrom": [[10.88, 0.0, 0.0], [0.0, 10.88, 0.0], [0.0, 0.0, 33.036]], "sites_fractional": [["Si", 0.0155, 0.0322, 0.4142], ["Si", 0.2306, 0.2286, 0.4074], ["Si", 0.9868, 0.4761, 0.4174], ["Si", 0.2818, 0.7715, 0.4123], ["Si", 0.4887, 0.9834, 0.4083], ["Si", 0.768, 0.2783, 0.4139], ["Si", 0.5234, 0.5087, 0.4077], ["Si", 0.7257, 0.735, 0.4147], ["Si", 0.1192, 0.3742, 0.3704], ["Si", 0.3753, 0.1223, 0.3687], ["Si", 0.1266, 0.8801, 0.3749], ["Si", 0.3755, 0.6226, 0.3704], ["Si", 0.6331, 0.3739, 0.3678], ["Si", 0.8752, 0.1338, 0.3722], ["Si", 0.6297, 0.8741, 0.3694], ["Si", 0.8813, 0.6281, 0.3766], ["Si", 0.9987, 0.2503, 0.3285], ["Si", 0.2479, 0.9974, 0.3292], ["Si", 0.0019, 0.7521, 0.3326], ["Si", 0.248, 0.499, 0.3299], ["Si", 0.5014, 0.2503, 0.329], ["Si", 0.754, 0.0035, 0.3302], ["Si", 0.5011, 0.7495, 0.3289], ["Si", 0.7577, 0.5069, 0.33], ["Si", 0.125, 0.125, 0.2882], ["Si", 0.375, 0.375, 0.2882], ["Si", 0.125, 0.625, 0.2882], ["Si", 0.375, 0.875, 0.2882], ["Si", 0.625, 0.125, 0.2882], ["Si", 0.875, 0.375, 0.2882], ["Si", 0.625, 0.625, 0.2882], ["Si", 0.875, 0.875, 0.2882], ["Si", 0.0, 0.0, 0.247], ["Si", 0.25, 0.25, 0.247], ["Si", 0.0, 0.5, 0.247], ["Si", 0.25, 0.75, 0.247], ["Si", 0.5, 0.0, 0.247], ["Si", 0.75, 0.25, 0.247], ["Si", 0.5, 0.5, 0.247], ["Si", 0.75, 0.75, 0.247], ["Si", 0.125, 0.375, 0.2058], ["Si", 0.375, 0.125, 0.2058], ["Si", 0.125, 0.875, 0.2058], ["Si", 0.375, 0.625, 0.2058], ["Si", 0.625, 0.375, 0.2058], ["Si", 0.875, 0.125, 0.2058], ["Si", 0.625, 0.875, 0.2058], ["Si", 0.875, 0.625, 0.2058], ["Si", 0.0, 0.25, 0.1647], ["Si", 0.25, 0.0, 0.1647], ["Si", 0.0, 0.75, 0.1647], ["Si", 0.25, 0.5, 0.1647], ["Si", 0.5, 0.25, 0.1647], ["Si", 0.75, 0.0, 0.1647], ["Si", 0.5, 0.75, 0.1647], ["Si", 0.75, 0.5, 0.1647], ["Si", 0.125, 0.125, 0.1235], ["Si", 0.375, 0.375, 0.1235], ["Si", 0.125, 0.625, 0.1235], ["Si", 0.375, 0.875, 0.1235], ["Si", 0.625, 0.125, 0.1235], ["Si", 0.875, 0.375, 0.1235], ["Si", 0.625, 0.625, 0.1235], ["Si", 0.875, 0.875, 0.1235], ["Si", 0.0004, 1.0, 0.0811], ["Si", 0.2504, 0.2506, 0.0803], ["Si", 0.0014, 0.4999, 0.082], ["Si", 0.2466, 0.7516, 0.0823], ["Si", 0.5004, 0.9996, 0.0831], ["Si", 0.7474, 0.2533, 0.0836], ["Si", 0.5007, 0.4977, 0.0814], ["Si", 0.7532, 0.7481, 0.0812], ["Si", 0.1247, 0.3785, 0.0386], ["Si", 0.379, 0.122, 0.0401], ["Si", 0.1224, 0.8729, 0.0382], ["Si", 0.3699, 0.622, 0.0422], ["Si", 0.6258, 0.3719, 0.0394], ["Si", 0.8738, 0.133, 0.0431], ["Si", 0.6258, 0.876, 0.0418], ["Si", 0.8784, 0.6217, 0.039], ["Si", 0.9775, 0.2712, 0.9993], ["Si", 0.2748, 0.9763, 0.9994], ["Si", 0.0177, 0.7265, 0.9953], ["Si", 0.2323, 0.5232, 0.997], ["Si", 0.5224, 0.2257, 0.998], ["Si", 0.7339, 0.0242, 0.0034], ["Si", 0.4821, 0.7614, 0.0042], ["Si", 0.7707, 0.4771, 0.9987], ["Ca", 0.528, 0.5947, 0.8419], ["Ca", 0.0865, 0.2257, 0.6563], ["O", 0.7697, 0.0261, 0.6272], ["O", 0.4011, 0.1674, 0.5349], ["O", 0.7077, 0.6627, 0.8752], ["O", 0.6118, 0.1518, 0.7132], ["O", 0.4541, 0.0233, 0.6335], ["O", 0.6349, 0.9176, 0.5335], ["O", 0.3791, 0.8676, 0.9889], ["O", 0.4157, 0.5307, 0.6072], ["Ca", 0.98, 0.9217, 0.8384], ["Ca", 0.1752, 0.6308, 0.9057], ["O", 0.9044, 0.3193, 0.6198], ["La", 0.3969, 0.2107, 0.8464], ["O", 0.9821, 0.7384, 0.6601], ["O", 0.9256, 0.6071, 0.7568], ["Ca", 0.3056, 0.7999, 0.823], ["O", 0.1313, 0.6302, 0.9816], ["O", 0.925, 0.1689, 0.7053], ["O", 0.4263, 0.4406, 0.7019], ["La", 0.9095, 0.5361, 0.6463], ["Ca", 0.6758, 0.3183, 0.8356], ["O", 0.2334, 0.0239, 0.955], ["O", 0.7744, 0.2924, 0.777], ["O", 0.0697, 0.4645, 0.6919], ["O", 0.286, 0.8192, 0.6006], ["O", 0.8138, 0.5284, 0.5319], ["Ca", 0.6018, 0.0783, 0.5772], ["O", 0.9226, 0.0464, 0.8881], ["O", 0.0261, 0.2621, 0.5396], ["O", 0.3921, 0.8726, 0.4234], ["Ca", 0.7779, 0.3398, 0.5632], ["O", 0.416, 0.285, 0.7831], ["O", 0.0617, 0.5074, 0.4581], ["O", 0.3219, 0.0189, 0.8127], ["O", 0.6321, 0.1255, 0.9839], ["O", 0.3727, 0.0047, 0.7196], ["Ca", 0.3525, 0.6564, 0.5588], ["O", 0.1143, 0.7672, 0.851], ["O", 0.81, 0.8774, 0.8019], ["La", 0.1809, 0.0637, 0.7557], ["La", 0.2525, 0.4964, 0.6523], ["O", 0.1292, 0.1298, 0.4285], ["O", 0.0379, 0.2045, 0.9607], ["O", 0.2476, 0.7186, 0.4564], ["O", 0.9293, 0.8536, 0.5486], ["La", 0.9416, 0.073, 0.5709], ["O", 0.5424, 0.0293, 0.4516], ["O", 0.7678, 0.1469, 0.5402], ["Ca", 0.3018, 0.8733, 0.6711], ["O", 0.8761, 0.3753, 0.9837], ["O", 0.5291, 0.7075, 0.9612], ["O", 0.0815, 0.3776, 0.7934], ["Ca", 0.4097, 0.3376, 0.5774], ["O", 0.9645, 0.7738, 0.9525], ["La", 0.7386, 0.7257, 0.7525], ["La", 0.7276, 0.1043, 0.9052], ["O", 0.1443, 0.6842, 0.535], ["La", 0.0758, 0.8351, 0.4945], ["Ca", 0.4995, 0.4829, 0.9342], ["Ca", 0.9475, 0.9457, 0.6763], ["O", 0.6163, 0.9187, 0.9058], ["O", 0.4929, 0.4513, 0.4525], ["Ca", 0.5196, 0.8359, 0.4869], ["O", 0.6135, 0.1165, 0.839], ["O", 0.0015, 0.0948, 0.8002], ["O", 0.7411, 0.4355, 0.6904], ["Ca", 0.4954, 0.2294, 0.4713], ["La", 0.0494, 0.4831, 0.5382], ["O", 0.2167, 0.2382, 0.8805], ["La", 0.814, 0.0739, 0.7634], ["La", 0.022, 0.258, 0.8546], ["O", 0.5807, 0.7284, 0.6967], ["O", 0.462, 0.279, 0.9571], ["La", 0.7381, 0.7412, 0.5552], ["O", 0.7354, 0.6383, 0.616], ["O", 0.61, 0.2909, 0.6047], ["Ca", 0.6627, 0.5481, 0.4857], ["Ca", 0.6543, 0.8505, 0.8438], ["O", 0.0338, 0.4986, 0.8772], ["La", 0.4051, 0.1822, 0.6792], ["Ca", 0.096, 0.6967, 0.7183], ["Ca", 0.0119, 0.9948, 0.9463], ["O", 0.2855, 0.4758, 0.9538], ["O", 0.2829, 0.6767, 0.6883], ["Ca", 0.2612, 0.3967, 0.7542], ["O", 0.1483, 0.9994, 0.5317], ["O", 0.5377, 0.6649, 0.5228], ["Ca", 0.837, 0.5018, 0.9003], ["O", 0.215, 0.2298, 0.7131], ["O", 0.2594, 0.4212, 0.5263], ["La", 0.0582, 0.5924, 0.8141], ["O", 0.6997, 0.2301, 0.4538], ["O", 0.0866, 0.024, 0.6246], ["O", 0.7777, 0.912, 0.7178], ["O", 0.8041, 0.9728, 0.9638], ["Ca", 0.4312, 0.8497, 0.92], ["O", 0.5129, 0.8045, 0.795], ["O", 0.3703, 0.6984, 0.8802], ["O", 0.9489, 0.9868, 0.4553], ["Ca", 0.747, 0.0316, 0.4835], ["Ca", 0.289, 0.0265, 0.588], ["La", 0.9371, 0.378, 0.7411], ["Ca", 0.2438, 0.249, 0.9463], ["Ca", 0.2784, 0.5021, 0.4647], ["O", 0.8692, 0.3841, 0.4281], ["Ca", 0.4266, 0.6626, 0.7411], ["O", 0.7165, 0.5329, 0.957], ["O", 0.2462, 0.6233, 0.7792], ["La", 0.7508, 0.2222, 0.6584], ["La", 0.5783, 0.5573, 0.6526], ["La", 0.0842, 0.7796, 0.5988], ["La", 0.197, 0.1999, 0.5081], ["Ca", 0.4914, 0.009, 0.7738], ["O", 0.2972, 0.2866, 0.4472], ["O", 0.6228, 0.62, 0.4198], ["O", 0.7342, 0.7787, 0.4616], ["O", 0.5954, 0.553, 0.7768], ["Ca", 0.7278, 0.7629, 0.9377], ["O", 0.1147, 0.9045, 0.7181], ["O", 0.2786, 0.2721, 0.6264], ["O", 0.8195, 0.3037, 0.8802], ["Ca", 0.6235, 0.9302, 0.6725], ["O", 0.5167, 0.4039, 0.8701], ["O", 0.0853, 0.5542, 0.6049], ["La", 0.5872, 0.3666, 0.7447]]}, "structure_after_r2scan": {"lattice_angstrom": [[10.88, 0.0, 0.0], [0.0, 10.88, 0.0], [0.0, 0.0, 33.036]], "sites_fractional": [["Si", 0.015, 0.0301, 0.414], ["Si", 0.2278, 0.2289, 0.4077], ["Si", 0.9848, 0.4762, 0.417], ["Si", 0.2789, 0.7719, 0.4118], ["Si", 0.4855, 0.9834, 0.4077], ["Si", 0.7659, 0.2796, 0.4135], ["Si", 0.5221, 0.5108, 0.4082], ["Si", 0.7231, 0.7359, 0.4142], ["Si", 0.1173, 0.3741, 0.3703], ["Si", 0.3733, 0.1242, 0.3687], ["Si", 0.1254, 0.8799, 0.3744], ["Si", 0.374, 0.6232, 0.3704], ["Si", 0.631, 0.3759, 0.3677], ["Si", 0.8738, 0.1329, 0.3726], ["Si", 0.627, 0.8742, 0.3689], ["Si", 0.8801, 0.6291, 0.3768], ["Si", 0.9975, 0.2492, 0.3285], ["Si", 0.2477, 0.9975, 0.329], ["Si", 0.0013, 0.7515, 0.3321], ["Si", 0.2474, 0.4981, 0.3298], ["Si", 0.501, 0.2506, 0.3289], ["Si", 0.7533, 0.0031, 0.33], ["Si", 0.5, 0.7485, 0.3286], ["Si", 0.7572, 0.5072, 0.3299], ["Si", 0.125, 0.125, 0.2882], ["Si", 0.375, 0.375, 0.2882], ["Si", 0.125, 0.625, 0.2882], ["Si", 0.375, 0.875, 0.2882], ["Si", 0.625, 0.125, 0.2882], ["Si", 0.875, 0.375, 0.2882], ["Si", 0.625, 0.625, 0.2882], ["Si", 0.875, 0.875, 0.2882], ["Si", 0.0, 0.0, 0.247], ["Si", 0.25, 0.25, 0.247], ["Si", 0.0, 0.5, 0.247], ["Si", 0.25, 0.75, 0.247], ["Si", 0.5, 0.0, 0.247], ["Si", 0.75, 0.25, 0.247], ["Si", 0.5, 0.5, 0.247], ["Si", 0.75, 0.75, 0.247], ["Si", 0.125, 0.375, 0.2058], ["Si", 0.375, 0.125, 0.2058], ["Si", 0.125, 0.875, 0.2058], ["Si", 0.375, 0.625, 0.2058], ["Si", 0.625, 0.375, 0.2058], ["Si", 0.875, 0.125, 0.2058], ["Si", 0.625, 0.875, 0.2058], ["Si", 0.875, 0.625, 0.2058], ["Si", 0.0, 0.25, 0.1647], ["Si", 0.25, 0.0, 0.1647], ["Si", 0.0, 0.75, 0.1647], ["Si", 0.25, 0.5, 0.1647], ["Si", 0.5, 0.25, 0.1647], ["Si", 0.75, 0.0, 0.1647], ["Si", 0.5, 0.75, 0.1647], ["Si", 0.75, 0.5, 0.1647], ["Si", 0.125, 0.125, 0.1235], ["Si", 0.375, 0.375, 0.1235], ["Si", 0.125, 0.625, 0.1235], ["Si", 0.375, 0.875, 0.1235], ["Si", 0.625, 0.125, 0.1235], ["Si", 0.875, 0.375, 0.1235], ["Si", 0.625, 0.625, 0.1235], ["Si", 0.875, 0.875, 0.1235], ["Si", 0.0001, 0.9998, 0.0818], ["Si", 0.2502, 0.2505, 0.0808], ["Si", 0.9995, 0.5018, 0.0819], ["Si", 0.2477, 0.7507, 0.0828], ["Si", 0.5004, 0.9988, 0.0826], ["Si", 0.7472, 0.2527, 0.0832], ["Si", 0.5017, 0.4965, 0.0818], ["Si", 0.7537, 0.7475, 0.081], ["Si", 0.1216, 0.3763, 0.0402], ["Si", 0.3778, 0.1232, 0.0401], ["Si", 0.1228, 0.8731, 0.0397], ["Si", 0.3693, 0.6186, 0.0433], ["Si", 0.625, 0.3725, 0.0389], ["Si", 0.8733, 0.1292, 0.0433], ["Si", 0.6247, 0.872, 0.0414], ["Si", 0.8786, 0.6239, 0.0376], ["Si", 0.9757, 0.2693, 0.0002], ["Si", 0.2719, 0.9765, 0.0003], ["Si", 0.0263, 0.7279, 0.9955], ["Si", 0.2321, 0.5166, 0.999], ["Si", 0.5236, 0.223, 0.9976], ["Si", 0.7352, 0.0183, 0.0034], ["Si", 0.4774, 0.758, 0.0043], ["Si", 0.7705, 0.4773, 0.9979], ["Ca", 0.5041, 0.6067, 0.8416], ["Ca", 0.0707, 0.2229, 0.6516], ["O", 0.7739, 0.0302, 0.6234], ["O", 0.4005, 0.1708, 0.5334], ["O", 0.6811, 0.6774, 0.8735], ["O", 0.5892, 0.1703, 0.715], ["O", 0.4661, 0.0219, 0.6318], ["O", 0.6313, 0.9177, 0.5319], ["O", 0.3754, 0.8668, 0.9918], ["O", 0.3927, 0.5272, 0.6086], ["Ca", 0.9527, 0.9321, 0.8343], ["Ca", 0.1356, 0.6651, 0.9048], ["O", 0.8906, 0.3197, 0.6219], ["La", 0.377, 0.2062, 0.844], ["O", 0.9613, 0.7481, 0.6594], ["O", 0.8997, 0.6135, 0.7596], ["Ca", 0.2788, 0.8156, 0.8206], ["O", 0.1351, 0.6254, 0.9833], ["O", 0.9102, 0.1694, 0.7045], ["O", 0.4083, 0.4625, 0.7028], ["La", 0.8872, 0.548, 0.6454], ["Ca", 0.6528, 0.3171, 0.8346], ["O", 0.2335, 0.0173, 0.9548], ["O", 0.757, 0.302, 0.776], ["O", 0.0366, 0.4883, 0.6919], ["O", 0.2954, 0.8262, 0.599], ["O", 0.8083, 0.5329, 0.5366], ["Ca", 0.5918, 0.0835, 0.5729], ["O", 0.9089, 0.055, 0.8869], ["O", 0.0152, 0.2723, 0.5407], ["O", 0.389, 0.8732, 0.423], ["Ca", 0.7851, 0.3327, 0.5613], ["O", 0.4073, 0.2971, 0.7835], ["O", 0.0587, 0.5073, 0.458], ["O", 0.2985, 0.033, 0.8068], ["O", 0.635, 0.123, 0.9856], ["O", 0.334, 0.0088, 0.7137], ["Ca", 0.3524, 0.6605, 0.5593], ["O", 0.0862, 0.7806, 0.8483], ["O", 0.7747, 0.8941, 0.801], ["La", 0.1483, 0.078, 0.7524], ["La", 0.229, 0.4939, 0.6561], ["O", 0.1268, 0.1292, 0.428], ["O", 0.038, 0.2027, 0.9619], ["O", 0.2441, 0.719, 0.4559], ["O", 0.9324, 0.8503, 0.5502], ["La", 0.9333, 0.0668, 0.5706], ["O", 0.5404, 0.0291, 0.4508], ["O", 0.7631, 0.1436, 0.5375], ["Ca", 0.3539, 0.854, 0.6654], ["O", 0.8731, 0.3715, 0.9845], ["O", 0.5155, 0.7057, 0.9602], ["O", 0.0706, 0.3808, 0.7934], ["Ca", 0.4014, 0.3394, 0.5766], ["O", 0.9917, 0.7798, 0.951], ["La", 0.72, 0.7365, 0.7557], ["La", 0.7133, 0.1112, 0.9066], ["O", 0.1502, 0.6876, 0.537], ["La", 0.0804, 0.8395, 0.497], ["Ca", 0.4932, 0.4776, 0.935], ["Ca", 0.9305, 0.951, 0.6771], ["O", 0.5956, 0.9289, 0.9081], ["O", 0.4891, 0.452, 0.4524], ["Ca", 0.521, 0.8321, 0.4852], ["O", 0.5929, 0.1167, 0.8424], ["O", 0.975, 0.1118, 0.7993], ["O", 0.7174, 0.4442, 0.6863], ["Ca", 0.4907, 0.2282, 0.471], ["La", 0.0448, 0.492, 0.5389], ["O", 0.2012, 0.2335, 0.8808], ["La", 0.789, 0.0805, 0.7598], ["La", 0.0029, 0.2594, 0.8548], ["O", 0.5246, 0.745, 0.6895], ["O", 0.4684, 0.2685, 0.9549], ["La", 0.7348, 0.7478, 0.5551], ["O", 0.6988, 0.6958, 0.6213], ["O", 0.6048, 0.293, 0.6008], ["Ca", 0.6595, 0.5416, 0.4877], ["Ca", 0.6153, 0.8798, 0.8428], ["O", 0.0074, 0.5176, 0.8771], ["La", 0.3907, 0.177, 0.677], ["Ca", 0.071, 0.7072, 0.7182], ["Ca", 0.008, 0.9977, 0.9431], ["O", 0.2893, 0.4591, 0.9584], ["O", 0.2466, 0.6845, 0.6824], ["Ca", 0.2515, 0.4047, 0.7563], ["O", 0.1463, 0.008, 0.533], ["O", 0.5374, 0.6626, 0.5225], ["Ca", 0.8091, 0.51, 0.895], ["O", 0.1945, 0.2559, 0.7087], ["O", 0.2526, 0.4209, 0.5263], ["La", 0.0425, 0.5971, 0.8132], ["O", 0.6962, 0.2324, 0.4533], ["O", 0.073, 0.0207, 0.6255], ["O", 0.7491, 0.9131, 0.7143], ["O", 0.8026, 0.9668, 0.9633], ["Ca", 0.4093, 0.8583, 0.9219], ["O", 0.4843, 0.8186, 0.792], ["O", 0.3433, 0.7228, 0.8782], ["O", 0.9499, 0.9843, 0.4553], ["Ca", 0.7451, 0.0308, 0.4811], ["Ca", 0.2844, 0.0365, 0.5888], ["La", 0.929, 0.376, 0.7407], ["Ca", 0.2417, 0.2461, 0.9458], ["Ca", 0.275, 0.5036, 0.4651], ["O", 0.8671, 0.385, 0.428], ["Ca", 0.4043, 0.667, 0.7408], ["O", 0.7139, 0.5335, 0.9565], ["O", 0.228, 0.6289, 0.7775], ["La", 0.7311, 0.2228, 0.6564], ["La", 0.5548, 0.5658, 0.6518], ["La", 0.0913, 0.7833, 0.6037], ["La", 0.1888, 0.2084, 0.5096], ["Ca", 0.4638, 0.0113, 0.7649], ["O", 0.2929, 0.2874, 0.4475], ["O", 0.623, 0.6196, 0.4214], ["O", 0.7318, 0.7862, 0.4604], ["O", 0.5737, 0.572, 0.7749], ["Ca", 0.7044, 0.7693, 0.9347], ["O", 0.0539, 0.9108, 0.7317], ["O", 0.2697, 0.2448, 0.6206], ["O", 0.7992, 0.3075, 0.879], ["Ca", 0.6446, 0.8895, 0.6562], ["O", 0.5068, 0.4166, 0.8703], ["O", 0.0681, 0.5569, 0.6062], ["La", 0.5747, 0.3803, 0.7434]]}, "definitions": "The barrier for holes is the channel's valence edge less the insulator's, and that for electrons is the insulator's conduction edge less the channel's. By our own rule, the glass's valence edge passes over one filled level for every 20 anions, which in oxides usually puts it 0.2 to 0.7 eV under the highest, and with nitrogen can put it further. Its conduction edge passes over up to as many empty levels that are spread over fewer than ten atoms.", "run_times": ["r²SCAN and HSE06 on the channel's crystal in our DFT code (8 atoms): 26 s on 16 vCPUs (Intel Xeon).", "melt, quench and vibrations of the glass with PET-MAD, 6 runs (99 atoms): 1,885 to 1,964 s each on 4 vCPUs (AMD EPYC).", "r²SCAN relaxation of the glass in our DFT code, 6 runs (99 atoms): 185 to 927 s each on 16 vCPUs (AMD EPYC, Intel Xeon).", "levels of the glass in our DFT code, once with HSE06 and twice with dielectric-dependent PBE0, 6 runs (99 atoms): 221 to 698 s each on 16 vCPUs (AMD EPYC).", "melt and quench of the insulator on the channel with PET-MAD, 10 runs (214 atoms): 634 to 1,375 s each on 16 vCPUs (AMD EPYC, Intel Xeon).", "r²SCAN relaxation of the stack in our DFT code, 10 runs (214 atoms): 192 to 502 s each on 16 vCPUs (AMD EPYC, Intel Xeon)."]}